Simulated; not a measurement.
{"formula": "Au2AgIn", "space_group": "I-4m2", "property": "electric field gradients and quadrupole couplings", "method": {"name": "r²SCAN", "program": "dft", "known_error": "These runs use's own PAW data, which differ from the ground state's."}, "notes": ["The gradients are for atoms at rest. Vzz is the tensor's principal value of largest size. A coupling is the size of eQVzz/h, for the isotope's tabulated quadrupole moment Q (Stone, IAEA, INDC(NDS)-0833, 2021). A site's number counts its element's sites in the structure's order.", "Spin–orbit coupling is left out, which can move the gradients at and beside Au and In. In our tests it moved some heavy elements' by next to nothing, and Bi's in Bi₂Se₃ by over half."], "caution": "Some of these results are doubtful; see the notes after them.", "structure": {"cell": {"a": 4.122, "c": 8.641}, "sites": [["Au", "2a", 0, 0, 0], ["Au", "2c", 0, 0.5, 0.25], ["Ag", "2b", 0, 0, 0.5], ["In", "2d", 0, 0.5, 0.75]], "relaxed_in": "r²SCAN", "starting_structure": "a calculated one from the Alexandria database"}, "values": {"sites": {"Au1": {"Vzz_1e21_V_per_m2": -0.47, "asymmetry": 0.0, "Vzz_axis": "along c", "isotope": "197Au", "quadrupole_coupling_size_MHz": 6.23, "highest_NQR_line_MHz": 3.11}, "Au2": {"Vzz_1e21_V_per_m2": -10.3, "asymmetry": 0.0, "Vzz_axis": "along c", "isotope": "197Au", "quadrupole_coupling_size_MHz": 137, "highest_NQR_line_MHz": 68.3}, "Ag": {"Vzz_1e21_V_per_m2": 2.3, "asymmetry": 0.0}, "In": {"Vzz_1e21_V_per_m2": 1.16, "asymmetry": 0.0, "isotope": "115In", "quadrupole_coupling_size_MHz": 21.7, "highest_NQR_line_MHz": 3.62}}}, "ground_state": {"method": "r²SCAN", "program": "dft", "energy_above_hull_meV_per_atom": 30, "magnetic_order": "none"}, "notes_on_the_results": {"notes": ["By Löwdin's projections in the DFT code, Au1's d orbitals hold 9.73 electrons, and dxy + dx²−y² − (dxz + dyz)/2 − dz² is +0.03, with z along the axis of Vzz; Au2's d orbitals hold 9.72 electrons, and dxy + dx²−y² − (dxz + dyz)/2 − dz² is −0.05, with z along the axis of Vzz. These counts move charge from anions to cations, so they compare only between sites with like neighbours, and to about 0.03 electron. A positive imbalance makes Vzz more positive, but uneven p orbitals, which aren't counted, often outweigh it.", "The gradient at Au1 and Au2 is less sure than the known error says. Those of linear gold(I) were 11 to 38% too small, and those of square-planar gold(III) up to 1.9 mm/s off, most of all where the measured one is near zero.", "At Ag and In, a coarser mesh of k-points may change the gradient by up to a quarter, or by 0.04 × 10²¹ V/m² where it is small.", "The remaining notes are on the crystal's structure and ground state.", "Another structure of this formula, one from Alexandria in space group Pmmn, lies 6 meV per atom below the crystal."]}, "run_times": {"this_property": ["r²SCAN single point with electric field gradients (4 atoms, 16,000 k-points): 98 s on 4 vCPUs (Intel Xeon).", "r²SCAN single point with electric field gradients on a coarser k-mesh as a check (4 atoms, 5,488 k-points): 57 s on 4 vCPUs (Intel Xeon).", "r²SCAN single point (4 atoms, 3,200 k-points): 38 s on 4 vCPUs (AMD EPYC).", "Together these used 13 vCPU-minutes."]}}